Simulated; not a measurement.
{"formula": "Ni3(PO4)2", "space_group": "P2_1/c", "property": "electric field gradients and quadrupole couplings", "method": {"name": "r²SCAN+U (U = 2.4 eV on Ni)", "program": "our DFT code", "known_error": "In our tests on 74 crystals, none a known magnet or with a U, 83 quadrupole couplings lay typically 10% from the measured ones, but small ones can be far off, and in four salts with nearly degenerate d orbitals Fe's Mössbauer splittings were mostly 1.6 to 3 times too large."}, "notes": ["The gradients are for atoms at rest. Vzz is the tensor's principal value of largest size. A coupling is the size of eQVzz/h, for the isotope's tabulated quadrupole moment Q (Stone, IAEA, INDC(NDS)-0833, 2021). A site's number counts its element's sites in the structure's order.", "The remaining notes are on the crystal's structure and ground state.", "In our tests on oxides of divalent Mn or Ni, the gap in r²SCAN with a U was mostly too narrow, by up to 1.8 eV.", "r²SCAN+U can choose the wrong magnetic order, or give one to a crystal that really has none."], "caution": "Some of these results are doubtful; see the notes after them.", "structure": {"cell": {"a": 5.833, "b": 4.705, "c": 10.119, "beta": 91.08}, "sites": [["Ni", "2a", 0, 0, 0], ["Ni", "4e", 0.2576, 0.0134, 0.7261], ["P", "4e", 0.249, 0.578, 0.9052], ["O", "4e", 0.0341, 0.7345, 0.838], ["O", "4e", 0.2325, 0.2452, 0.3986], ["O", "4e", 0.2437, 0.6921, 0.0478], ["O", "4e", 0.4488, 0.7003, 0.827]], "relaxed_in": "r²SCAN+U (U = 2.4 eV on Ni)", "starting_structure": "a measured one from the Crystallography Open Database"}, "values": {"sites": {"Ni1": {"Vzz_1e21_V_per_m2": 0.77, "asymmetry": 0.63, "isotope": "61Ni", "quadrupole_coupling_size_MHz": 3.01, "highest_NQR_line_MHz": 1.6}, "Ni2": {"Vzz_1e21_V_per_m2": -0.72, "asymmetry": 0.09, "isotope": "61Ni", "quadrupole_coupling_size_MHz": 2.81, "highest_NQR_line_MHz": 1.41}, "P": {"Vzz_1e21_V_per_m2": 2.8, "asymmetry": 0.16}, "O1": {"Vzz_1e21_V_per_m2": 7.29, "asymmetry": 0.26, "Vzz_axis": "towards a neighbouring P", "isotope": "17O", "quadrupole_coupling_size_MHz": 4.52, "highest_NQR_line_MHz": 1.34}, "O2": {"Vzz_1e21_V_per_m2": 9.13, "asymmetry": 0.57, "Vzz_axis": "towards a neighbouring P", "isotope": "17O", "quadrupole_coupling_size_MHz": 5.65, "highest_NQR_line_MHz": 1.61}, "O3": {"Vzz_1e21_V_per_m2": 8.71, "asymmetry": 0.84, "Vzz_axis": "towards a neighbouring P", "isotope": "17O", "quadrupole_coupling_size_MHz": 5.39, "highest_NQR_line_MHz": 1.46}, "O4": {"Vzz_1e21_V_per_m2": 8.61, "asymmetry": 0.86, "Vzz_axis": "towards a neighbouring P", "isotope": "17O", "quadrupole_coupling_size_MHz": 5.33, "highest_NQR_line_MHz": 1.44}}}, "ground_state": {"method": "r²SCAN+U", "program": "our DFT code", "energy_above_hull_meV_per_atom": 0, "magnetic_order": "ferrimagnetic", "kind_of_order_is_decided_in_this_method": false}, "notes_on_the_results": {"notes": ["By Löwdin's projections, O2's p orbital along the axis of Vzz holds 1.57 electrons, and the two across it 1.79 each on average; O3's p orbital along the axis of Vzz holds 1.58 electrons, and the two across it 1.79 each on average; O4's p orbital along the axis of Vzz holds 1.58 electrons, and the two across it 1.79 each on average. These counts move charge from anions to cations, so they compare only between sites with like neighbours, and to about 0.03 electron. They can explain a change of tens of percent in a gradient, but no smaller one.", "The gradient at Ni1 and Ni2 is less sure than the known error says. In our repeats of gradients over 0.3 × 10²¹ V/m² that passed our other checks, our DFT code's and VASP's sizes differed by over a quarter at 17 of 48 sites of Ni and 12 of 44 of Ir, against 4% of all others.", "The gradients are those of the magnetic state, whose order, uneven filling of the orbitals or slight distortion can give a site a gradient or an asymmetry that the structure's symmetry forbids. Where it makes a site's atoms differ, the largest is given. Vzz runs from −0.72 to −0.70 at Ni2. An NQR line leaves out the hyperfine field of that order, which would split it.", "Where the asymmetry is near 1, Vzz's sign and axis say little.", "The remaining notes are on the crystal's structure and ground state.", "The magnetic order is undecided, since the lowest states are too close to rank with confidence.", "The gap depends on the order: in r²SCAN+U and on the same k-points, another state, with opposed spins and no net moment, has a gap that is 0.06 eV wider."]}, "run_times": {"this_property": ["Our DFT code, r²SCAN+U single point with electric field gradients (26 atoms, 144 k-points, spin-polarised): 2.2 min on 16 vCPUs (AMD EPYC).", "Our DFT code, r²SCAN+U single point (26 atoms, 144 k-points, spin-polarised): 61 s on 16 vCPUs (AMD EPYC).", "Together these used 51 vCPU-minutes."]}}